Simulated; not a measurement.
{"formula": "C6H5N2NaO6", "space_group": "C2", "property": "band gap", "method": {"name": "HSE06, without phonons or spin–orbit coupling, but for the values that name the coupling", "program": "dft", "known_error": "In our tests on 150 semiconductors to which it gave 1 to 4 eV, HSE06 missed the measured gap by 0.3 eV on average, and was up to about 1 eV too narrow in ionic ones."}, "notes": ["Coordinates of k are in the reciprocal axes of the conventional cell."], "values": {"band_gap_eV": 2.55, "gap_type": "indirect", "valence_top_at": "Γ", "conduction_bottom_at": "zone-boundary point k = (1, 0, −0.5)", "least_direct_gap_eV": 2.73, "least_direct_gap_at": "Γ", "band_gap_with_spin_orbit_eV": 2.55}, "structure": {"cell": {"a": 19.81, "b": 11.339, "c": 3.466, "beta": 94.36}, "sites": [["Na", "2a", 0, -0.0006, 0], ["Na", "2a", 0, 0.4106, 0], ["C", "4c", 0.137, 0.011, 0.6155], ["C", "4c", 0.1598, 0.8918, 0.5487], ["C", "4c", 0.1883, 0.087, 0.7947], ["C", "4c", 0.2265, 0.8572, 0.6204], ["C", "4c", 0.2264, 0.4386, 0.2339], ["C", "4c", 0.2458, 0.5533, 0.1346], ["O", "2b", 0, 0.2633, 0.5], ["O", "2b", 0, 0.554, 0.5], ["O", "4c", 0.0604, 0.8281, 0.2259], ["O", "4c", 0.0769, 0.0466, 0.5423], ["O", "4c", 0.1174, 0.4711, 0.9909], ["O", "4c", 0.1251, 0.6988, 0.5263], ["O", "4c", 0.1395, 0.3082, 0.3037], ["N", "4c", 0.1123, 0.8015, 0.4244], ["N", "4c", 0.1572, 0.404, 0.1733], ["H", "4c", 0.0391, 0.6057, 0.5028], ["H", "4c", 0.0388, 0.2107, 0.5058], ["H", "4c", 0.1717, 0.1743, 0.8698], ["H", "4c", 0.2076, 0.6124, 0.0043], ["H", "4c", 0.2415, 0.7676, 0.5604]], "relaxed_in": "r²SCAN+rVV10", "starting_structure": "a measured one from the Crystallography Open Database"}, "ground_state": {"method": "r²SCAN+rVV10", "program": "dft", "energy_above_hull_meV_per_atom": 485, "band_gap_eV": 1.83, "magnetic_order": "none"}, "notes_on_the_results": {"notes": ["Spin–orbit coupling doesn't change the gap in r²SCAN on this structure, and so is taken not to change HSE06's."]}, "run_times": {"this_property": ["HSE06 single point with band energies (40 atoms, 24 k-points, bands at 2 k-points): 91 s on 16 vCPUs (AMD EPYC).", "r²SCAN single point (40 atoms, 24 k-points): 18 s on 4 vCPUs (AMD EPYC).", "r²SCAN single point (40 atoms, 112 k-points): 17 s on 16 vCPUs (AMD EPYC).", "r²SCAN single point with band energies, 2 runs (40 atoms, 24 k-points): 9 s (bands at 10 k-points) and 18 s (bands at 48 k-points) on 16 vCPUs (AMD EPYC).", "r²SCAN+SOC single point with band energies (40 atoms, 24 k-points, with a search for the band edges over many further k-points): 80 s on 16 vCPUs (AMD EPYC).", "Together these used 59 vCPU-minutes.", "Of these, the runs added for a study of the band edges with spin–orbit coupling (methods run: r²SCAN, r²SCAN+SOC) used 34 vCPU-minutes.", "A calculation may also rest on runs that weren't added for it."]}}